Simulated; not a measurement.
{"formula": "Sr2Au2In", "space_group": "C2/c", "property": "orbital make-up of the electronic states", "method": {"name": "r²SCAN, with Löwdin's projections of the states", "program": "our DFT code", "known_error": "In our tests on 61 crystals, our DFT code and VASP agreed within 0.05 eV on a centre and 1 point on a share nine times in ten, but another choice of orbitals often changes a share by 10 to 60% of itself, and typically moves a centre by 0.1 eV, or by 0.3 for an early metal's d and 0.7 for a metal's p."}, "notes": ["Our DFT code projects the states on free atoms' orbitals, made orthogonal by Löwdin's method, and our own script averages over energy, so counts and shares are approximate.", "A shell's centre is the mean energy of the middle 80% of its filled states, over all its element's atoms, and its marks are the means around their 10% and 90% points. Its count includes its share of the bonds, so a formally empty shell has one too.", "Energies are from the Fermi level, and states are counted down to −12 eV, or −17 for In 5s and In 5p. A shell may have gaps between its marks, so its centre is a mean and needn't be a level. Weight in a distant band can pull a mark far out, and the centre too.", "Densities of states are of both spins, and are converged to about 5%, except beside narrow peaks and in dips. Those at the Fermi level are averaged over about 0.1 eV, so beside a steep edge they take in its tail.", "The rest of the states lies in shells that aren't named, such as most elements' outer s, or in no orbital, as between the atoms. Most metals' empty p shells aren't projected on, so their neighbours' counts and shares take in part of that weight.", "The empty d shell of Sr is projected on for the shares, and not for the counts.", "The d shell of Sr is wide enough to take in part of the neighbours' states, so its weight at the Fermi level can be too high.", "These states are calculated without spin–orbit coupling, which would split Au 5d and In 5p."], "structure": {"cell": {"a": 10.987, "b": 6.091, "c": 8.514, "beta": 104.29}, "sites": [["Sr", "8f", 0.1492, 0.1443, 0.1488], ["Au", "8f", 0.1367, 0.3624, 0.4943], ["In", "4e", 0, 0.652, 0.25]], "relaxed_in": "r²SCAN", "starting_structure": "a calculated one from the Alexandria database"}, "values": {"filled_shells": {"Au 5d": {"electrons_per_atom": 9.8, "centre_eV": -4.69, "lower_mark_eV": -5.4, "upper_mark_eV": -3.8}, "In 5s": {"electrons_per_atom": 1.6, "centre_eV": -5.4, "lower_mark_eV": -7.4, "upper_mark_eV": -1.8}, "In 5p": {"electrons_per_atom": 3.0, "centre_eV": -2.0, "lower_mark_eV": -5.2, "upper_mark_eV": -0.2}}, "states_at_the_fermi_level_per_eV_per_atom": 0.62, "mean_states_per_eV_per_atom_in_ranges_from_the_fermi_level": {"−1.5 to 0 eV": 0.42, "−0.3 to 0 eV": 0.6, "0 to 0.3 eV": 0.5, "0 to 1.5 eV": 0.6}, "shares_at_the_fermi_level_percent": {"In 5p": 38, "Sr 4d": 37, "Au 5d": 6, "In 5s": 1, "the rest": 18}, "states_at_the_fermi_level_per_eV_per_atom_of_its_element": {"Sr 4d": 0.57, "Au 5d": 0.094, "In 5s": 0.033, "In 5p": 1.18}}, "ground_state": {"method": "r²SCAN", "program": "our DFT code", "energy_above_hull_meV_per_atom": 29, "magnetic_order": "none"}, "notes_on_the_results": {"notes": ["Within 1.5 eV of the Fermi level the density of states, per eV and atom and averaged over about 0.1 eV, is highest (0.87) at +1.40 eV. Within 1.5 eV of the Fermi level it is lowest (0.24) at −0.95 eV."]}, "run_times": {"this_property": ["Our DFT code, r²SCAN single point with density of states, 2 runs (10 atoms, 245 k-points, 1,352-point k-mesh for the density of states): 50 s each on 16 vCPUs (AMD EPYC).", "Of these, the runs added for the analysis of the shells (methods run: r²SCAN) used 13 vCPU-minutes.", "Of these, the runs added for the analysis of the Fermi level (methods run: r²SCAN) used 13 vCPU-minutes.", "A calculation may also rest on runs that weren't added for it."]}}